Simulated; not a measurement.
{"formula": "FeIr2Zn", "space_group": "C2/m", "property": "magnetic ground state among collinear orders", "method": {"name": "r²SCAN", "program": "dft", "known_error": "On metals of V to Ni other than oxides and halides in our tests, it told rightly whether a magnet has a net moment or is an antiferromagnet in 82 of 96, made strong magnets' net moments 14% too large on average, and gave moments to 13 of 22 that have no magnetic order. Its competing phases and elements may have used any of our builds. Put on one zero, their energies agreed within 0.13 meV per atom in nine of ten, but about one magnetic run in fifty ended in another state."}, "notes": ["The moments are spins alone, and a site's is that within a sphere whose radius is about 0.4 of its atom's shortest bond.", "The values with spin–orbit coupling rest on a further run, with no atom moved and the spins started along c. All the others leave it out.", "Moments that are too large can reverse the polarisation's sign, as they do in iron.", "r²SCAN puts the magnetic metals Cr, Fe and Co too low in energy beside many of their compounds, so one that has been made can seem unstable, most of all where that element is among its competing phases.", "In our tests r²SCAN made most magnetic metals' net moments too large, a few by over half. A weak moment can be several times too large, and even a large one may not be real."], "caution": "Some of these results are doubtful; see the notes after them.", "structure": {"cell": {"a": 8.518, "b": 2.751, "c": 4.757, "beta": 100.96}, "sites": [["Fe", "2a", 0, 0, 0], ["Ir", "4i", 0.2533, 0, 0.7541], ["Zn", "2d", 0, 0.5, 0.5]], "relaxed_in": "r²SCAN", "starting_structure": "a calculated one from the Alexandria database"}, "values": {"magnetic_order": "ferromagnetic", "kind_of_order_is_decided_in_this_method": true, "net_moment_μB_per_formula_unit": 3.82, "magnetisation_T": 0.81, "site_moments_μB": {"Fe": 3.22, "Ir": 0.34}, "spin_polarisation_at_fermi_level_percent": -34, "with_spin_orbit": {"sizes_of_spin_moments_μB": {"Fe": 3.2, "Ir": 0.32}, "net_spin_moment_μB_per_formula_unit": 3.75}, "without_it_on_the_same_k_points": {"sizes_of_spin_moments_μB": {"Fe": 3.22, "Ir": 0.34}, "net_spin_moment_μB_per_formula_unit": 3.82}, "list_of_orders": [{"order": "parallel spins", "energy_meV_per_magnetic_atom": 0}, {"order": "spins opposed in none of the Fe–Fe pairs at 2.75 Å, none at 4.48 Å and half at 4.75 Å", "energy_meV_per_magnetic_atom": 12.9}, {"order": "spins opposed in none of the Fe–Fe pairs at 2.75 Å, none at 4.48 Å and all at 4.75 Å", "energy_meV_per_magnetic_atom": 17.3}, {"order": "spins opposed in half of the Fe–Fe pairs at 2.75 Å, 1/4 at 4.48 Å and none at 4.75 Å", "energy_meV_per_magnetic_atom": 43}, {"order": "spins opposed in all of the Fe–Fe pairs at 2.75 Å, half at 4.48 Å and all at 4.75 Å", "energy_meV_per_magnetic_atom": 74}]}, "ground_state": {"method": "r²SCAN", "program": "dft", "energy_above_hull_meV_per_atom": 87}, "notes_on_the_results": {"notes": ["By their coarse meshes of k-points, the list's energies can be several meV off.", "The polarisation is averaged over about 0.1 eV, and is negative since it favours the minority spin.", "The crystal lies 87 meV per atom above another structure of this formula, one built by analogy with a form of FeRh₂Zn, in space group Fm-3m.", "This is the lowest state found from 12 collinear starts. The list's distances and energies, per Fe, are from rougher runs with fewer k-points, on the structure relaxed from parallel spins. With the two compared states relaxed and with the full k-points, the best other state of short period (spins opposed in none of the pairs at 2.75 Å, none at 4.48 Å and all at 4.75 Å) lies 16.4 meV per Fe higher. An order that turns over less often, as with two layers up and two down, or unevenly, as with one spin in four, lies closer to parallel spins, at +11.6 meV per Fe with the full k-points, but isn't counted as the best other state. The list leaves out further states, from +80 up."]}}